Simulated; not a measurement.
{"formula": "Zr3Ag5", "space_group": "P4/mmm", "property": "Bader charges", "method": {"name": "r²SCAN, with Bader's analysis of the density", "program": "our DFT code", "known_error": "In our tests on over 100 crystals, our DFT code's and VASP's mean charges of an element differed by 0.01 e in the median, and by about 0.3 e at most, in perchlorates, where our DFT code's match a calculation with all the electrons."}, "notes": ["Sites are numbered by element in the order of the structure's list, and are given only where an element's atoms differ by 0.05 e or more.", "A Bader charge is not an oxidation state: in a salt it's usually smaller, and in an alloy it also counts how the atoms share the space.", "Our own script averages the atoms' charges, and gives any maximum of the density on a bond between two like atoms of a non-metal or metalloid to those atoms.", "Electrons between the atoms, as in an electride, count as an atom's unless the density has a maximum there."], "values": {"mean_charges_e": {"Zr": 0.45, "Ag": -0.27}, "charges_of_unlike_sites_e": {"Zr1": 0.38, "Zr2": 0.49, "Ag1": -0.01, "Ag2": -0.61, "Ag3": -0.06}, "mean_basin_volumes_Å3": {"Zr": 20.5, "Ag": 18.8}}, "structure": {"cell": {"a": 3.354, "c": 13.853}, "sites": [["Zr", "1a", 0, 0, 0], ["Zr", "2h", 0.5, 0.5, 0.1464], ["Ag", "1b", 0, 0, 0.5], ["Ag", "2g", 0, 0, 0.2755], ["Ag", "2h", 0.5, 0.5, 0.3882]], "relaxed_in": "r²SCAN", "starting_structure": "a calculated one from the Alexandria database"}, "ground_state": {"method": "r²SCAN", "program": "our DFT code", "energy_above_hull_meV_per_atom": 72, "magnetic_order": "none"}, "run_times": {"this_property": ["Our DFT code, r²SCAN single point with Bader charges (8 atoms, 576 k-points): 19 s on 4 vCPUs (AMD EPYC)."]}}